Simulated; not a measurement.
{"formula": "BiPoI", "space_group": "P3m1", "property": "band gap", "method": {"name": "HSE06, without phonons or spin–orbit coupling, but for the values that name the coupling", "program": "dft", "known_error": "In our tests on 56 compounds of Tl, Pb or Bi, HSE06 without spin–orbit coupling missed the measured gap by 0.5 eV on average, and was usually too wide."}, "notes": ["The change that spin–orbit coupling makes to the gap is from HSE06 made self-consistent with it.", "In our tests on 16 gaps under 4 eV, HSE06 with the coupling was 0.2 eV narrower than measured on average, and it can be 1 eV narrower in an ionic crystal.", "The remaining notes are on the crystal's structure and ground state.", "Nearly all the compounds of Po from which the hull is built are copies of like elements' compounds, so a missing competing phase is likelier than usual."], "caution": "Some of these results are doubtful; see the notes after them.", "structure": {"cell": {"a": 4.413, "c": 6.976}, "sites": [["Bi", "1a", 0, 0, 0], ["Po", "1b", "1/3", "2/3", 0.2551], ["I", "1c", "2/3", "1/3", 0.6965]], "relaxed_in": "r²SCAN+rVV10", "starting_structure": "a calculated one, made by putting other elements into a structure from the Materials Project or the Crystallography Open Database, with its cell estimated from like compounds, by learned potentials and a fit to DFT's volumes"}, "values": {"band_gap_eV": 1.14, "gap_type": "direct", "valence_top_at": "A", "conduction_bottom_at": "A", "least_direct_gap_eV": 1.14, "band_gap_with_spin_orbit_eV": 0.0}, "ground_state": {"method": "r²SCAN+rVV10", "program": "dft", "energy_above_hull_meV_per_atom": 0, "band_gap_eV": 0.97, "band_gap_with_spin_orbit_eV": 0.0, "magnetic_order": "none"}, "notes_on_the_results": {"notes": ["With the coupling, any gap is under 0.05 eV."]}, "run_times": {"this_property": ["HSE06 single point with band energies (3 atoms, 144 k-points, bands at 2 k-points): 38 s on 16 vCPUs (AMD EPYC).", "HSE06+SOC single point with band energies (3 atoms, 144 k-points, bands at 3 k-points): 8.2 min on 16 vCPUs (Intel Xeon).", "Together these used 2.4 vCPU-hours."]}}